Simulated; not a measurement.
{"formula": "SrRh", "space_group": "Pnma", "property": "plasma frequency and Fermi velocity", "method": {"name": "r²SCAN", "program": "The DFT code and BoltzTraP2 26.3.1", "known_error": "In our tests on 28 metals, its plasma frequencies missed the measured ones by 13% in the median and were mostly too high, most of all in the magnets Fe and FeSn, at 1.7 and 2.6 times the measured."}, "notes": ["BoltzTraP2 interpolated the bands from 2710 irreducible k-points. The sums over the Fermi surface are at 300 K, without spin–orbit coupling. The plasma frequency is Drude's, unscreened. All electrons are taken to have one mean free path λ, which isn't calculated. Correlations that make electrons heavier are left out.", "These are the figures of the magnetic order that is given, and can change much with that order."], "caution": "The crystal's structure or ground state is in some doubt; see the notes after the results.", "structure": {"cell": {"a": 8.5, "b": 4.511, "c": 5.717}, "sites": [["Sr", "4c", 0.1797, 0.25, 0.0913], ["Rh", "4c", 0.0218, 0.25, 0.5698]], "relaxed_in": "r²SCAN", "starting_structure": "a calculated one, made by putting other elements into a structure from the Materials Project or the Crystallography Open Database and relaxing it with the learned potential PET-OMat"}, "values": {"plasma_frequency_eV": 1.94, "rms_fermi_velocity_1e5_m_per_s": 3.05, "resistivity_times_mean_free_path_1e-16_ohm_m2": 42.0, "lowest_plasma_frequency_eV": 1.15, "highest_plasma_frequency_eV": 2.76, "resistivity_times_mean_free_path_along_best_axis_1e-16_ohm_m2": 20.4, "resistivity_times_mean_free_path_along_worst_axis_1e-16_ohm_m2": 120}, "ground_state": {"method": "r²SCAN", "program": "dft", "energy_above_hull_meV_per_atom": 2, "magnetic_order": "antiferromagnetic", "kind_of_order_is_decided_in_this_method": false}, "notes_on_the_results": {"notes": ["The plasma frequency is 2.76 eV along b, 1.53 along c and 1.15 along a, with a root mean square of 1.94. On their own k-mesh, these sums have 0.43 states per eV and atom at the Fermi level.", "The resistivity times λ is 20.4 × 10⁻¹⁶ Ω m² along b, 70.7 along c and 120 along a, with a harmonic mean of 42.0.", "The remaining notes are on the crystal's structure and ground state.", "The magnetic order is undecided, since the lowest states are too close to rank with confidence. DFT often gives a metal weak moments that the real one lacks, so this one's may not be real."]}, "run_times": {"this_property": ["r²SCAN single point with band energies, 17 runs (16 atoms, 192 k-points, spin-polarised): from 43 s (bands at 138 k-points) to 2.4 min (bands at 320 k-points) on 16 vCPUs (AMD EPYC), summing to 25 min.", "BoltzTraP2, band interpolation and Boltzmann transport, 5 runs (16 atoms, 18 bands): from 3 s (52 irreducible k-points) to 45 s (2,710 irreducible k-points) on 4 vCPUs (AMD EPYC), summing to 63 s.", "Together these used 6.6 vCPU-hours."]}}